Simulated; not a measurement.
{"formula": "Ba2YBiO6", "space_group": "Pn-3", "property": "lattice thermal conductivity", "of": {"temperature_K": 300}, "method": {"name": "harmonic phonons by finite displacements in r²SCAN", "program": "Our DFT code for the forces and phonopy 4.13 for the interpolation, with our own scripts for the force constants and sums", "known_error": "In our tests of r²SCAN, 11 of 136 crystals with a measured structure had an imaginary mode, and in 7 crystals whose lowest mode was at 20i to 73i cm⁻¹, VASP's lay within 9 cm⁻¹ of it."}, "notes": ["The vibrations are calculated without spin–orbit coupling, which can shift them with such heavy atoms.", "The remaining notes are on the crystal's structure and ground state.", "The gap in r²SCAN is typically 20 to 30% too narrow, by our tests."], "caution": "Some of these results are doubtful; see the notes after them.", "values": {"conductivity_W_per_m_K": null}, "structure": {"origin_choice": 2, "cell": {"a": 8.601}, "sites": [["Ba", "2a", 0.25, 0.25, 0.25], ["Ba", "6d", 0.25, 0.75, 0.75], ["Y", "4b", 0, 0, 0], ["Bi", "4c", 0.5, 0.5, 0.5], ["O", "24h", 0.014, 0.515, 0.7573]], "relaxed_in": "r²SCAN", "starting_structure": "a calculated one from the Materials Project"}, "ground_state": {"method": "r²SCAN", "program": "our DFT code", "energy_above_hull_meV_per_atom": 5, "magnetic_order": "none"}, "notes_on_the_results": {"notes": ["No conductivity was calculated, since the Boltzmann equation needs every phonon to be real.", "There are imaginary modes at 2 of the 4 wavevectors that were calculated. The lowest calculated mode is 72i cm⁻¹ at Γ. It has 94% of its kinetic energy on O. O moves furthest. So the crystal would distort at 0 K, unless zero-point motion prevents it. Heat can make such a structure stable, which harmonic phonons can't show.", "The remaining notes are on the crystal's structure and ground state.", "The crystal lies 5 meV per atom above another structure of this formula, one built by analogy with a form of Ba₂TbBiO₆, in space group C2/m."]}, "run_times": {"this_property": ["Our DFT code, r²SCAN single point (40 atoms, 32 k-points): 25 s on 4 vCPUs (Intel Xeon).", "Our DFT code, r²SCAN single point, 51 runs: from 17 s (40 atoms, 32 k-points) to 2.2 min (80 atoms, 16 k-points) on 16 vCPUs, summing to 55 min.", "Our DFT code, r²SCAN DFPT permittivity and Born charges with their ground state (40 atoms, 32 k-points, further k-points of its own for the field's response): 40 s on 16 vCPUs (Intel Xeon).", "phonopy, phonon spectrum and thermal properties from given force constants (40 atoms): 5 s on 4 vCPUs (AMD EPYC).", "phonopy, phonon density of states from given force constants (40 atoms): 3 s on 4 vCPUs (AMD EPYC).", "Together these used 15 vCPU-hours."]}}